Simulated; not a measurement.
{"formula": "AlSb", "space_group": "F-43m", "property": "a dopant's or impurity's charge states, levels and formation energy", "of": {"defect": "Sc on Al's site"}, "series": ["Guests on Al's site in AlSb (F-43m)", "Sc on Al's site in different crystals"], "results": {"r²SCAN+rVV10": {"method": {"name": "r²SCAN+rVV10 supercell at one k-point, searched from several starting structures in PBEsol, corrected for its size, and set against HSE06's band edges, with the energies of the states that are stable or nearly so from a larger supercell of 128 atoms at four k-points", "program": "VASP 6.6.1 for the supercells and the alignment of the band edges, and our DFT code for the host's permittivities, gap in HSE06 and competing phases, with our own scripts for the search, the relaxations and the size correction", "known_error": "As it's run here, against 16 measured levels of s and p elements on a site (12 in Si or Ge), this method was 0.09 eV off on average, or 7% of the gap (34% at worst), where guessing mid-gap is 31% off. That passed our mark. It gave no value for 2 more. The tests of the method as it's run here weren't blind: the calculation, and our rules for which values count, were refined after results on those cases had been seen, though nothing was fitted to them. Formation energies were checked only for 8 interstitial 3d metals in Si, and were 0.43 eV (16%) from measured ones on average, and mostly too low.", "formation_energies": "They are VASP's, all lowered by 0.01 eV, which is our DFT code's difference from it on single points at a charge of 0, each with its own elements. That is because VASP's PAW files here are lighter."}, "values": {"host_band_gap_in_HSE06_eV": 1.76, "stable_charges": [0], "transition_levels": [], "formation_energy_with_fermi_level_at_valence_band_top_eV": {"0": 1.51, "-1": 3.34, "-2": 5.74}, "formation_energy_with_fermi_level_in_mid_gap_eV": 1.51, "growth_for_these_energies": {"favours_the_defect": "most", "chemical_potentials_from_elements_at_0_K_eV": {"Sc": -2.27, "Al": -0.48}, "in_equilibrium_with": ["solid ScSb from the Materials Project"]}}, "bader_charges": {"method": "Bader's partition of r²SCAN+rVV10's density in our DFT code, on VASP's structures and spins, in units of e. They are usually much smaller than formal charges.", "by_the_cell's_charge": {"0": {"guest": 1.59, "atom_that_it_replaces": 1.84, "nearest_neighbours": [{"element": "Sb", "count": 4, "mean_charge": -1.79, "in_the_perfect_crystal": -1.84}]}}}, "second_code": {"method": "Our DFT code repeated the stable states in r²SCAN+rVV10 as single points on VASP's structures and spins, with its own PAW files and its own energies of the elements. It then searched each for a lower electronic state, with the spin free and the atoms held. The structures, the band edges, any change in a larger supercell and any hydrogen-like estimate are taken from the first calculation, so those aren't checked.", "formation_energy_from_the_elements_in_mid_gap": {"VASP_eV": -0.27, "dft_eV": -0.28, "difference_as_percent": -5.6}, "search_by_charge": {"0": "It found no state more than 0.05 eV lower."}}}, "HSE06": {"method": {"name": "HSE06 supercell at one k-point, with the atoms relaxed from where r²SCAN+rVV10 left them after a search in PBEsol, and corrected for its size, with r²SCAN+rVV10's changes of energy in a larger supercell of 128 atoms at four k-points", "program": "Our DFT code, after the semilocal runs in VASP 6.6.1, with our own scripts for the search, the relaxations and the size correction", "known_error": "As it's run here, against 18 measured levels of s and p elements on a site (13 in Si or Ge), this method was 0.08 eV off on average, or 9% of the gap (36% at worst), and mostly too high, where guessing mid-gap is 32% off. That passed our mark. The tests of the method as it's run here weren't blind: the calculation, and our rules for which values count, were refined after results on those cases had been seen, though nothing was fitted to them."}, "values": {"host_band_gap_eV": 1.76, "stable_charges": [0], "transition_levels": []}}, "DD-RSH-CAM": {"method": {"name": "DD-RSH-CAM supercell at one k-point, with the atoms relaxed from where r²SCAN+rVV10 left them after a search in PBEsol, and corrected for its size, with r²SCAN+rVV10's changes of energy in a larger supercell of 128 atoms at four k-points", "program": "Our DFT code, after the semilocal runs in VASP 6.6.1, with our own scripts for the search, the relaxations and the size correction", "known_error": "As it's run here, against 16 measured levels of s and p elements on a site (13 in Si or Ge), this method was 0.10 eV off on average, or 10% of the gap (42% at worst), and mostly too high, where guessing mid-gap is 31% off. That passed our mark. It gave no value for 2 more. The tests of the method as it's run here weren't blind: the calculation, and our rules for which values count, were refined after results on those cases had been seen, though nothing was fitted to them."}, "values": {"host_band_gap_eV": 1.79, "stable_charges": [0], "transition_levels": []}}}, "agreement": "The functionals r²SCAN+rVV10, HSE06 and DD-RSH-CAM agree that this defect stays neutral, with no donor or acceptor level. These results aren't independent: the hybrids start from r²SCAN+rVV10's structures and spins, or from each other's, and try no other charge, and r²SCAN+rVV10 takes HSE06's band edges.", "formation_energy_from_the_elements_in_mid_gap": {"about": "The guest comes from its element at 0 K, and any atom that it replaces returns to its own, so no compound limits their chemical potentials. The Fermi level is in the middle of HSE06's gap, and each method has its own lowest charge there. The elements have r²SCAN's structures and magnetic orders in each method, but for weak moments and moves worth under 0.05 eV, and any change that r²SCAN found in a larger supercell is added in each. Unless it's noted otherwise, the r²SCAN and rev-vdW-DF2 values are VASP's, shifted by our DFT code's difference from it on single points in r²SCAN. The HSE06 value comes from the same code and supercells as its levels, with no dispersion forces. The rev-vdW-DF2 value comes from single points in VASP on r²SCAN's structures and spins, at each charge within 0.5 eV of the lowest in r²SCAN. HSE06's and rev-vdW-DF2's formation energies haven't been checked against measurements. HSE06's value rests on elemental Sc, and a hybrid is poorly suited to a metal with partly filled d bands.", "r²SCAN+rVV10": {"program": "VASP, shifted towards our DFT code", "charge": 0, "energy_eV": -0.28}, "HSE06": {"program": "our DFT code", "charge": 0, "energy_eV": -0.22, "by_charge_with_fermi_level_at_valence_band_top_eV": {"0": -0.22}}, "rev-vdW-DF2": {"program": "VASP, shifted towards our DFT code", "charge": 0, "energy_eV": -0.04}, "agreement": {"on_the_sign": "too near zero to tell", "spread_eV": 0.24, "spread_as_percent_of_the_mean_size": 133}}, "explaining_quantities": {"about": "These are for the first supercell, and the charges that came out stable, except those whose energy is only an estimate. Each functional relaxes from the last one's structure, and stops once it's predicted to gain under 8 meV more (16 in r²SCAN, after its first step), so distances may be a few hundredths of an Å off its own minimum, or still the last one's. One k-point can split bonds that should be equal, by as much as 6% for a soft centre in a narrow gap, and so a splitting of that size doesn't show a real distortion. A guest's move off its site may be false too. Orbitals are Kohn–Sham ones at the supercell's one k-point, which misses the band edges, and count from that functional's own valence-band top with no correction for the cell's charge, so they aren't transition levels. The nearest atoms needn't all be bonded.", "host_band_edges_on_r²SCAN+rVV10's_structure_with_the_mean_potentials_aligned": {"r²SCAN+rVV10": {"valence_band_top_eV": 0.0, "conduction_band_bottom_eV": 1.42}, "HSE06": {"valence_band_top_eV": -0.26, "conduction_band_bottom_eV": 1.49}}, "host_static_permittivity_in_r²SCAN_principal_values": [11.5, 11.5, 11.5], "r²SCAN+rVV10": {"moments_and_shares": "within VASP's atomic spheres", "nearest_atoms_of_the_replaced_atom_Å": {"Sb": [2.67, 2.67, 2.67, 2.67]}, "by_charge": {"0": {"no_atom_moved_in_this_functional": true, "nearest_atoms_Å": {"Sb": [2.77, 2.77, 2.79, 2.79]}, "guest_off_its_site_Å": 0.15, "largest_move_of_a_host_atom_Å": 0.18, "the_cell's_moment_μB": 0, "highest_filled_orbital": {"eV": -0.15, "percent_on_the_guest": 7}, "lowest_empty_orbital": {"eV": 1.59, "percent_on_the_guest": 67}}}}, "HSE06": {"moments_and_shares": "Hirshfeld's and Voronoi's, in our DFT code", "nearest_atoms_of_the_replaced_atom_Å": {"Sb": [2.67, 2.67, 2.67, 2.67]}, "by_charge": {"0": {"nearest_atoms_Å": {"Sb": [2.79, 2.79, 2.82, 2.82]}, "guest_off_its_site_Å": 0.13, "largest_move_of_a_host_atom_Å": 0.2, "the_cell's_moment_μB": 0, "highest_filled_orbital": {"eV": -0.19, "percent_on_the_guest": 4}, "lowest_empty_orbital": {"eV": 1.98, "percent_on_the_guest": 21}}}}, "DD-RSH-CAM": {"moments_and_shares": "Hirshfeld's and Voronoi's, in our DFT code", "nearest_atoms_of_the_replaced_atom_Å": {"Sb": [2.67, 2.67, 2.67, 2.67]}, "by_charge": {"0": {"nearest_atoms_Å": {"Sb": [2.8, 2.8, 2.82, 2.83]}, "guest_off_its_site_Å": 0.13, "largest_move_of_a_host_atom_Å": 0.2, "the_cell's_moment_μB": 0, "highest_filled_orbital": {"eV": -0.19, "percent_on_the_guest": 4}, "lowest_empty_orbital": {"eV": 2.04, "percent_on_the_guest": 15}}}}}, "structure": {"host": {"relaxed_in": "r²SCAN+rVV10", "relaxed_by": "our DFT code", "cell": {"a": 6.158}, "sites": [["Al", "4a", 0, 0, 0], ["Sb", "4c", 0.25, 0.25, 0.25]], "starting_structure": "a measured one from the Crystallography Open Database"}, "defect_in_r²SCAN+rVV10": {"supercell_vectors_Å": [[9.237, 0.0, -9.237], [0.0, 9.237, -9.237], [9.237, 9.237, 0.0]], "the_16_nearest_atoms_from_the_guest_by_charge_Å": {"0": [["Sb", -1.63, -1.49, 1.67], ["Sb", 1.68, -1.49, -1.62], ["Sb", -1.54, 1.74, -1.54], ["Sb", 1.56, 1.71, 1.56], ["Al", -3.09, -2.96, 0.02], ["Al", 0.02, -2.96, -3.09], ["Al", 0.02, -2.96, 3.14], ["Al", 3.14, -2.96, 0.03], ["Al", -3.06, 0.17, -3.06], ["Al", 3.1, 0.17, 3.1], ["Al", 3.13, 0.17, -3.09], ["Al", -3.09, 0.17, 3.13], ["Al", 0.02, 3.23, -3.06], ["Al", -3.06, 3.23, 0.03], ["Al", 0.02, 3.22, 3.09], ["Al", 3.1, 3.22, 0.02]]}}}, "notes": {"on all the methods": ["Charges from +2 to −2 were calculated, in a supercell of 54 atoms whose images lie 13.1 Å apart. There, at one mean-value k-point, away from Γ, VASP relaxed 32 defect structures with PBEsol, and then, with r²SCAN+rVV10, the best at each charge that the defect held. A relaxation stops, often at its first step in the second functional, once it is predicted to gain under 4 meV more in the first or 8 meV in the second (16 after its first step), and that gain is counted. One that runs out of steps may have up to 50 meV left. The size correction (after Kumagai and Oba) uses a static permittivity of 11.5. Of the structures in PBEsol, 16 began from random distortions, at charges of 0 and −1. Where PBEsol left other forms near the best there, the lowest few were relaxed in r²SCAN+rVV10 too. That stage found no clearly lower state that is counted.", "An electron that might trap itself beside it wasn't sought.", "Only the nearest neighbours are listed, so longer bonds may be left out.", "Every value leaves out spin–orbit coupling, which in r²SCAN+rVV10 narrows the host's gap by 0.21 eV (14%).", "The host was relaxed with its symmetry kept. On a coarser k-mesh that both codes took, VASP's gap with the supercell's PAW files differs from our DFT code's in HSE06 by +0.052 eV (+3.0%), and in DD-RSH-CAM by +0.204 eV (+11.4%). The conduction-band bottom is set by our DFT code's gap, so depths below it from VASP's cells would change by as much against VASP's own.", "DD-RSH-CAM's share of exact exchange comes from the electronic permittivity in r²SCAN, and wasn't made self-consistent. Fitted to the screening in the random-phase approximation on r²SCAN's bands, its inverse range is 1.14 Å⁻¹.", "The search can still miss a lower structure. In 91 settled defects of a random sample, twelve further random starting structures at each charge that they held lowered the least energy at some Fermi level by over 0.1 eV in 11, in r²SCAN's first supercell. The median of those falls was 0.4 eV (17% of the gap), and the largest 1.9 eV. Counting unstable charges too, 27 of 424 states fell by over 0.1 eV. This record's values include no such further random structures.", "To scale any error here, 0.1 eV is 5.7% of this crystal's gap in HSE06. The tests and other runs of ours that the methods' notes cite mostly used earlier builds of the programs."], "on r²SCAN+rVV10": ["Aligned by the mean electrostatic potential, HSE06's valence-band top lies 0.26 eV below r²SCAN+rVV10's, and its conduction-band bottom 0.07 eV above r²SCAN+rVV10's, whose gap is 1.42 eV with the supercell's settings. Unless it is said below, a deep level stays put while those edges move, so its depth changes by that edge's shift.", "With r²SCAN+rVV10, VASP also relaxed the states that are stable or nearly so in a larger supercell, of 128 atoms whose images lie 17.4 Å apart, and corrected them likewise. That changed their energies by −0.01 eV at 0 and −0.08 eV at −1. In that cell they and the perfect crystal were last relaxed with four k-points in place of one, which by itself changed their energies by up to 0.01 eV. The results include those changes, while the structures are the first cell's. Any other charge takes the change of the nearest one that was repeated. Counting from the valence-band top, the first cell alone gave no level in the gap.", "The defect is neutral at every Fermi level, with no level in the gap. No negative state was found to be stable in the gap (though the crossing (0/−1) lies only 0.07 eV inside the conduction band).", "At a charge of 0, it has 4 Sb at 2.78 Å, where Al had 4 Sb at 2.67 Å.", "Where Sc has a partly filled d or f shell, its levels are less sure, since r²SCAN misplaces such a shell.", "At a charge of −2, where it isn't stable, the last carriers may be the band's own, which only so small a cell holds near the defect.", "The chemical potentials rest on energies at 0 K in r²SCAN+rVV10, by our DFT code, of the elements, the host and any competing phases, each relaxed within its symmetry and searched for lower magnetic states in small cells. Those phases were picked from lists of known and predicted crystals by earlier calculations and learned potentials' estimates, so one may have been missed. Unmeasured cells that seem to be only the host with a little of the guest weren't counted.", "The formation energy depends only on the difference between the two chemical potentials, and other pairs may give the same."], "on HSE06": ["Our DFT code then relaxed the perfect cell and three of the defect's structures in HSE06, on the same lattice but without dispersion forces. The perfect cell's atoms hardly moved. The valence-band top is the perfect cell's highest level, moved by HSE06's step from its k-point to the true top, and the gap of 1.8 eV is HSE06's by our DFT code.", "At each structure's end our DFT code searched for a lower electronic state, with the net spin free. The atoms were held in that search, so it can miss a state that is lower only once they have moved. For the states that count it found none more than 0.03 eV lower.", "With r²SCAN+rVV10, VASP also relaxed the states that are stable or nearly so in a larger supercell, of 128 atoms whose images lie 17.4 Å apart, and corrected them likewise. That changed their energies by −0.01 eV at 0 and −0.08 eV at −1. In that cell they and the perfect crystal were last relaxed with four k-points in place of one, which by itself changed their energies by up to 0.01 eV. HSE06 wasn't run in that cell, and its energies at those charges are given the same changes. Any other charge takes the change of the nearest one that was repeated.", "The defect is neutral at every Fermi level, with no level found in the gap. No positive state was found to be stable in the gap. No negative state was found to be stable in the gap (though the crossing (0/−1) lies only 0.04 eV inside the conduction band).", "Counting from the valence-band top, the study from r²SCAN+rVV10's energies, in the same gap, has no level in the gap.", "At a charge of 0, it has 4 Sb at 2.79 to 2.82 Å, where Al had 4 Sb at 2.67 Å.", "In HSE06 some of the charge is in a band at a charge of −2, so that state is left out.", "The defect's own relaxation in HSE06 gained 0.01 eV at 0 and 0.02 eV at −1.", "Where Sc has a partly filled d or f shell, its levels are less sure, since its starting structures and spins come from semilocal functionals, and a hybrid too can misplace such a shell."], "on DD-RSH-CAM": ["Our DFT code then relaxed the perfect cell and three of the defect's structures in DD-RSH-CAM, on the same lattice but without dispersion forces. The perfect cell's atoms hardly moved. The valence-band top is the perfect cell's highest level, moved by DD-RSH-CAM's step from its k-point to the true top, and the gap of 1.8 eV is DD-RSH-CAM's by our DFT code. DD-RSH-CAM's share of exact exchange falls from 100% at short range to 10% at long range, which is the inverse of the crystal's electronic permittivity, and is half way between at 0.4 Å.", "At each structure's end our DFT code searched for a lower electronic state, with the net spin free. The atoms were held in that search, so it can miss a state that is lower only once they have moved. At a charge of −2 it found a state 0.03 eV lower, with a net moment of 0.0 μB, which isn't counted, since a carrier is in a band or a wide orbital there, which gains too much by exchange with itself in so small a cell.", "With r²SCAN+rVV10, VASP also relaxed the states that are stable or nearly so in a larger supercell, of 128 atoms whose images lie 17.4 Å apart, and corrected them likewise. That changed their energies by −0.01 eV at 0 and −0.08 eV at −1. In that cell they and the perfect crystal were last relaxed with four k-points in place of one, which by itself changed their energies by up to 0.01 eV. DD-RSH-CAM wasn't run in that cell, and its energies at those charges are given the same changes. Any other charge takes the change of the nearest one that was repeated.", "The defect is neutral at every Fermi level, with no level found in the gap. No positive state was found to be stable in the gap. No negative state was found to be stable in the gap (though the crossing (0/−1) lies only 0.04 eV inside the conduction band).", "Counting from the valence-band top, the study from r²SCAN+rVV10's energies, in HSE06's gap of 1.8 eV, has no level in the gap.", "At a charge of 0, it has 4 Sb at 2.80 to 2.83 Å, where Al had 4 Sb at 2.67 Å.", "The defect's own relaxation in DD-RSH-CAM gained 0.01 eV at 0, 0.01 eV at −1 and 0.01 eV at −2.", "Where Sc has a partly filled d or f shell, its levels are less sure, since its starting structures and spins come from semilocal functionals, and a hybrid too can misplace such a shell."]}, "run_times": ["HSE06 single point, with a search for lower states, in our DFT code (54 atoms): 125 s on 8 vCPUs (AMD EPYC).", "HSE06 relaxation, with a search for lower states, in our DFT code, 4 runs (54 atoms): 87 to 1,008 s each on 8 vCPUs (AMD EPYC, Intel Xeon).", "HSE06 band edges of the host in our DFT code (2 atoms): 5 s on 16 vCPUs (AMD EPYC).", "DD-RSH-CAM single point, with a search for lower states, in our DFT code (54 atoms): 146 s on 8 vCPUs (AMD EPYC).", "DD-RSH-CAM relaxation, with a search for lower states, in our DFT code, 4 runs (54 atoms): 109 to 1,963 s each on 8 vCPUs (AMD EPYC, Intel Xeon).", "DD-RSH-CAM band edges of the host in our DFT code (2 atoms): 6 s on 16 vCPUs (AMD EPYC).", "HSE06 single point of a reference in our DFT code, 2 runs (1 to 2 atoms): 11 to 18 s each on 8 vCPUs (AMD EPYC).", "r²SCAN+rVV10 single point, with a search for lower states, in our DFT code, 2 runs (54 atoms): 34 to 78 s each on 8 vCPUs (AMD EPYC, Intel Xeon).", "r²SCAN+rVV10 single point of a reference in our DFT code, 2 runs (1 to 2 atoms): 3 to 11 s each on 8 vCPUs (AMD EPYC, Intel Xeon)."]}